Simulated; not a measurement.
{"formula": "CrSnF4", "space_group": "C2/c", "property": "magnetic ground state among collinear orders", "method": {"name": "r²SCAN+U (U = 1 eV on Cr)", "program": "dft", "known_error": "On oxides and halides with a U in our tests, it told rightly whether a magnet has a net moment or is an antiferromagnet in 158 of 184, missed measured ordered moments by 0.3 μB on average, and gave an order to 10 of 11 that really have none. Its competing phases and elements may have used any of our builds. Put on one zero, their energies agreed within 0.13 meV per atom in nine of ten, but about one magnetic run in fifty ended in another state."}, "notes": ["The moments are spins alone, and a site's is that within a sphere whose radius is about 0.4 of its atom's shortest bond.", "The values with spin–orbit coupling rest on a further run, with no atom moved and the spins started along c. All the others leave it out.", "In our tests on five chlorides and bromides, the gap in r²SCAN with a U was up to 1.5 eV too narrow. We have tested no fluoride, whose gap may be several eV too narrow."], "caution": "Some of these results are doubtful; see the notes after them.", "values": {"magnetic_order": "ferromagnetic", "kind_of_order_is_decided_in_this_method": true, "net_moment_μB_per_formula_unit": 4.0, "magnetisation_T": 0.53, "site_moments_μB": {"Cr": 3.13}, "with_spin_orbit": {"sizes_of_spin_moments_μB": {"Cr": 3.13}, "net_spin_moment_μB_per_formula_unit": 4.0}, "without_it_on_the_same_k_points": {"sizes_of_spin_moments_μB": {"Cr": 3.13}, "net_spin_moment_μB_per_formula_unit": 4.0}, "list_of_orders": [{"order": "parallel spins", "energy_meV_per_magnetic_atom": 0}, {"order": "spins opposed in none of the Cr–Cr pairs at 3.59 Å and half at 4.38 Å", "energy_meV_per_magnetic_atom": 0.6}, {"order": "spins opposed in none of the Cr–Cr pairs at 3.59 Å and all at 4.38 Å", "energy_meV_per_magnetic_atom": 0.9}, {"order": "spins opposed in 1/4 of the Cr–Cr pairs at 3.59 Å and 1/4 at 4.38 Å", "energy_meV_per_magnetic_atom": 1.4}, {"order": "spins opposed in all of the Cr–Cr pairs at 3.59 Å and none at 4.38 Å", "energy_meV_per_magnetic_atom": 4.4}]}, "structure": {"cell": {"a": 7.226, "b": 11.139, "c": 5.524, "beta": 127.89}, "sites": [["Cr", "4e", 0, 0.1029, 0.25], ["Sn", "4e", 0, 0.6322, 0.25], ["F", "8f", 0.157, 0.225, 0.1655], ["F", "8f", 0.2161, 0.0164, 0.7675]], "relaxed_in": "r²SCAN+U (U = 1 eV on Cr)", "starting_structure": "a calculated one from the Alexandria database"}, "ground_state": {"method": "r²SCAN+U", "program": "dft", "energy_above_hull_meV_per_atom": 159}, "notes_on_the_results": {"notes": ["By their coarse meshes of k-points, the list's energies can be several meV off.", "Another structure of this formula, one from Alexandria in space group C2/c too but with its atoms arranged differently, lies 76 meV per atom below the crystal.", "This is the lowest state found from 11 collinear starts. The list's distances and energies, per Cr, are from rougher runs with fewer k-points, on the structure relaxed from parallel spins. With the full k-points, and relaxed only where that promised a gain, the best other state lies 0.6 meV per Cr higher. The list leaves out further states, from +2.4 up.", "The electrons with a U may settle in several states, and this is the lowest that a search found in this cell."]}}